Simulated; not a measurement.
{"title": "Selective deposition: Mo(CO)₆ [hexacarbonylmolybdenum] on a layer of the inhibitor AcOH [acetic acid] on bare TiN(100)", "layer": {"each_molecule_binds_by": "AcOH → C₂H₃O₂* + ½ H₂", "molecules_in_the_full_cell": 10, "molecules_per_nm2": 5.6, "note": "The layer is taken as given here, whether or not it would form and last at a process's temperature."}, "notation": "A star marks what is bound to the surface, and an inhibitor's group is written as its formula in square brackets.", "series": [{"series": "Selective deposition: Mo(CO)₆ [hexacarbonylmolybdenum] on a layer of AcOH [acetic acid] on each surface", "what_changes": "the surface"}, {"series": "Selective deposition: each precursor on a layer of AcOH [acetic acid] on bare TiN(100)", "what_changes": "the precursor"}, {"series": "Selective deposition: Mo(CO)₆ [hexacarbonylmolybdenum] on a layer of each inhibitor on bare TiN(100)", "what_changes": "the inhibitor"}], "method": {"slab": "The slab was cut from the bulk crystal, with 4 atomic layers. The lowest 2 are held at the bulk's places. Its pattern was then repeated in a wider cell. Learned potentials proposed the layer's packing. For this record DFT relaxed all but the 80 held atoms of the slab's 230 (Ti₈₀C₂₀H₃₀N₈₀O₂₀), in a periodic cell of 13.36 by 13.36 Å at 90° (1.78 nm²) that is 30 Å high. Those atoms and that height are the full layer's.", "dft": "Plane-wave PAW DFT, with a cutoff of 540 eV (around which the plane waves fade out), a 2×2 mesh of k-points shifted from Γ by 0.5 and 0.5 of a step, Gaussian smearing of 0.2 eV and a dipole correction. Each gas is one molecule in a box, at the same cutoff. Structures were converged on r²SCAN+rVV10's own forces, to 0.05 eV/Å, or at worst 0.1, unless a doubt says otherwise, by our optimiser, in which a learned potential only chooses the next point. Each energy is then a single point with a search for lower electronic states, magnetic ones included. The values in optB88-vdW and rev-vdW-DF2 are such single points on r²SCAN+rVV10's structures, and not those methods' own minima or saddles.", "search": "The structures were proposed by the potential PET-MAD (PET-MAD-S 1.6, learned from r²SCAN without spin), with D3(BJ) added. For binding, the whole precursor was dropped on the layer from up to 22 starts, and the lowest were briefly annealed with the layer. A reaction's own start counts as bound too, unless the potential's way in to it has a hump that would hinder it. A lower start behind such a hump is noted, or listed as a reaction if it binds by over 1.8 eV. Each search's energies count from the lowest, in DFT, of a few forms of the layer alone, among them any lower one that it had itself made. These reactions were searched, unless a note says otherwise: the sort that is fastest on the clean face and up to two others, at the roomiest places that the layer leaves, and the likeliest of a few sorts of attack on the inhibitor. For each, the precursor was lowered into the layer from up to 22 starts, held with its bonds half made, and annealed. The lowest structures were climbed to saddles, or scanned along those bonds. Where the top was low, the precursor was also drawn back out by stages, to look for a higher point on its way in. DFT then converged the best path's top and its products, but didn't follow the path between them. A saddle has a negative curvature in DFT along the reacting bonds, and may have soft unstable motions besides. Where none was reached, the top is a structure that springs held, without the springs' energy, which can lie above or below the true saddle. Where the way in has a top too, the values are for the one whose free energy at 500 K is estimated to be higher, and each rate takes whichever is higher by its own method and temperature. A second learned potential also annealed some of the best structures, and its structure is used where DFT found that clearly lower. A lower pose or path, or another reaction altogether, may exist.", "states": "All of these are r²SCAN+rVV10's, unless a key names another method. An atom's number is its place in the cell, and a bonded neighbour is any atom within about 1.3 times the sum of the covalent radii, which at a saddle can be a mere contact. Energies count from the surface before the step, with any arriving gas far away. The dipole is the whole cell's, and is positive where its positive end is on top. The room above a site is the mean distance to the inhibitors' nearest heavy atom from points 1.5, 3 and 4.5 Å above it, each counted up to 6 Å. Positions are those of the precursor and the atoms that hold it, with the vacuum along +z.", "rates": "Rates are by transition-state theory, from each named method's energies on r²SCAN+rVV10's structures, with a value for each temperature. The spread is the range of the methods' logarithms. rev-vdW-DF2 and optB88-vdW are close kin, so their agreement shows little. Gases are ideal, with their translation, rigid rotation, symmetry number and spin. Vibrations from the clean face are r²SCAN+rVV10's harmonic ones for the same sort of state without the inhibitor, so they leave out any entropy that crowding takes. Estimated vibrations come from a rule of ours, which turns a gas's rigid motions into soft vibrations and is fitted to calculated ones, so their prefactors are only typical ones. On 919 calculated states, most of them outside that fit, it misses the free energy's thermal part by 12% on average (about 13-fold in a rate at 280 °C), and by far more with bulky ligands, so it's shifted to match a like calculated state where there is one. For a bulky precursor that is bonded or reacting on an insulator's layer, that shift instead comes from fits of ours to how tightly its structure is held, made on about 4,000 calculated states. With each face left out in turn, they miss those states' thermal part by 5% on average (about threefold in a rate at 250 °C). They're less sure in the most crowded states, and at a top that is no saddle. On a conductor's layer the same fits are used, and are less sure, since they were made on insulators. They're corrected there by half of their mean miss on the clean face, for that precursor or else for others. Every site is taken to cover 0.2 nm², to match the calculated one, to ignore its neighbours and to trap each molecule that strikes it while it's empty. Desorption follows from that by detailed balance. “At once” marks a constant over kT/h, about 10¹³ s⁻¹, where this theory fails and no spread is given. A reaction's rate is how fast an unreacted site is converted for good, if that were its only reaction. A product can fall back until its by-product leaves, or until a further step uses it up, which is assumed to take a second. Only the time that a site spends unreacted is counted, so a rate can exceed that step's. The rate includes the wait for a molecule, so it can't exceed the collisions, and methods that all reach that limit may still differ on the barrier. Tunnelling, other conformers and a weakly bound molecule's free gliding are left out, so the spread isn't the whole error. These are single steps on an ideal face, and not rates of growth."}, "known_errors": ["A second check judged r²SCAN+rVV10's mean errors by pass marks that we fixed beforehand. Its measurements are mostly of small molecules, and its desorptions mostly of weakly bound ones, near 200 K. The 55 free-energy barriers to desorption from metals were 22% off, mostly too high, which passes, but is no better than guessing one value for all (rev-vdW-DF2 was 30% off, mostly too low, and misses). Without Au and Ag r²SCAN+rVV10's error is 32%, which would miss. The 31 on bare oxides and graphite were 18% off, which passes (rev-vdW-DF2 was 29% off, and misses). The 20 prefactors of desorption were 1.5 decades off, mostly too high, which only just passes, but is no better than guessing one value for all. The 16 free-energy barriers to a first reaction on metals were 26% off, mostly too low, which misses (rev-vdW-DF2 was 26% off, mostly too low, and misses). The 14 free-energy barriers to a layer's decomposition on metals were 51% off, mostly too high, which misses, and is no better than guessing one value for all (rev-vdW-DF2 was 50% off, and misses). The worst was four times too high, in a perfect layer that left its fragments no free site, and 3 more layers gave no value. The 10 chances that a precursor reacts at a collision were 4.2 decades off, too high in 8, which misses, and is no better than guessing one value for all (rev-vdW-DF2 was 4.0 decades off, too high in 8, and misses). About half of those references are our estimates from the dose that saturates a face, whereas the calculation is for its best site. The 12 chances that H₂ or CH₄ reacts at a collision with a metal were 1.6 decades off, too high in 12, which passes (rev-vdW-DF2 was 1.0 decades off, too high in 10, and passes). The 43 full layers' densities were 27% off, which misses. On metals the outcome was right for 42 of 43 molecules that react on heating, and 18 of 27 that leave whole, which misses. Another 5 of its slowest cases hadn't ended. No rate was checked for a precursor of Mo, Ru or Hf, on a native oxide, or for any precursor on a layer.", "The layer is one packing in a small periodic cell, on an ideal slab, and a missing molecule repeats in every cell. A real layer has a range of gaps, and boundaries and dirt, and can spread aside to make room. A co-reactant can also change it, as by hydrolysing a silane's remaining ligands. So these numbers don't say whether a real film grows. No barrier in a layer has been checked against a measurement.", "Forty cases on layers were searched again, from another seed and with twice the effort. In r²SCAN+rVV10, 76 bound states moved by 0.06 eV on average (5% of the binding), and three were lower by 0.2 to 0.9 eV. 126 reactions' tops moved by 0.15 eV (13% of their mean distance from the gas's level): 12 were lower by 0.2 to 1.3 eV, and 14 higher by 0.2 to 1.0. Both searches share their potentials and their rules for sites, and can miss the same path.", "Outside the rates, energies are electronic ones, extrapolated to no smearing, with no zero-point, thermal or entropy terms and no spin–orbit coupling. They hold for this slab and coverage, and the slab's size wasn't varied for this case.", "These are calculated steps on ideal slabs, and no forecast of whether or where a film grows, even where the methods agree. A rule that we built on such steps called 22 of 50 published cases of selective deposition rightly (44%), where always saying “no selectivity” gets 25."], "on_the_layer_with_one_molecule_missing": {"the_layer_alone": {"room_above_the_roomiest_site_Å": 3.3, "work_function_eV": 2.83, "dipole_e_Å": -0.34}, "binding": {"value": {"quantity": "adsorption energy of the whole precursor, which is negative where it binds", "eV": {"r²SCAN+rVV10": -1.02, "optB88-vdW": -1.08, "rev-vdW-DF2": -0.71}, "agreement": "The slab's 3 methods with dispersion agree on the sign, and span 0.37 eV, or 36% of r²SCAN+rVV10's value."}, "held_by": "bonding of its O to the face's Ti", "shortest_distances_Å": {"its O to the face's Ti": 2.22}, "height_of_its_Mo_above_the_undisturbed_layer's_highest_heavy_atom_Å": 0.8, "bader_charge_of_the_bound_molecule_e": -0.26}, "reactions": [{"sort": "scission of its Mo–CO bond", "equation": "Mo(CO)₆ → Mo(CO)₅* + CO*", "outcome": "The learned potential found no barrier to the change of bonds, and DFT didn't test that.", "values": [{"quantity": "reaction energy with all the products on the surface, from the layer and the gas apart", "eV": {"r²SCAN+rVV10": -0.49, "optB88-vdW": -0.55, "rev-vdW-DF2": -0.15}, "agreement": "The slab's 3 methods with dispersion agree on the sign, and span 0.40 eV, or 82% of r²SCAN+rVV10's value."}], "states": [{"state": "the products on the surface", "energy_eV": -0.49, "lengths_Å": {"Mo224–C227": 3.24, "C227–Ti121": 3.7}, "height_of_its_Mo_above_the_undisturbed_layer's_highest_heavy_atom_Å": 0.8, "bonded_neighbours_Å": {"C227": "O228 1.16, Ti133 2.08"}, "bader_charges_e": {"Ti121": 2.0, "Mo224": 1.46, "C227": 0.87}, "work_function_eV": 3.49, "dipole_e_Å": -1.01}], "notes_on_the_results": {"doubts": ["Its own way in had a hump, which isn't counted, since in the learned potential another pose gets to the face more easily. No path between the two was searched."]}}, {"sort": "an attack at a lone pair of the inhibitor's O", "equation": "[C₂H₃O₂]* + Mo(CO)₆ → [C₂H₃O₂]Mo(CO)₅* + CO", "outcome": "DFT converged a saddle, which in the learned potential leads from the whole precursor to the products. On the way in between the inhibitors, the potential found no hump that lay above both its own top of the reaction and a level 1.1 eV under the gas.", "doubts": ["Some of these results are doubtful; see the notes after them."], "values": [{"quantity": "energy of the saddle, from the layer and the gas apart", "eV": {"r²SCAN+rVV10": 0.46, "optB88-vdW": 0.36, "rev-vdW-DF2": 0.73}, "agreement": "The slab's 3 methods with dispersion agree on the sign, and span 0.37 eV, or 80% of r²SCAN+rVV10's value."}, {"quantity": "barrier, from the bound precursor to the saddle", "eV": {"r²SCAN+rVV10": 1.48, "optB88-vdW": 1.44, "rev-vdW-DF2": 1.43}, "agreement": "The slab's 3 methods with dispersion span 0.05 eV, or 3% of r²SCAN+rVV10's value."}, {"quantity": "reaction energy with all the products on the surface, from the layer and the gas apart", "eV": {"r²SCAN+rVV10": 0.2, "optB88-vdW": 0.07, "rev-vdW-DF2": 0.42}, "agreement": "The slab's 3 methods with dispersion agree on the sign, and span 0.35 eV, or 175% of r²SCAN+rVV10's value."}], "states": [{"state": "the reaction's top", "energy_eV": 0.46, "lengths_Å": {"Mo224–O163": 3.12, "Mo224–C225": 3.93}, "height_of_its_Mo_above_the_undisturbed_layer's_highest_heavy_atom_Å": 0.9, "bonded_neighbours_Å": {"O163": "C162 1.27, Ti121 2.25", "Mo224": "C227 1.92, C233 2.03, C235 2.03, C229 2.05, C231 2.07", "C225": "O226 1.14, Ti133 2.16"}, "bader_charges_e": {"O163": -1.27, "Mo224": 1.41, "C225": 0.98}, "work_function_eV": 3.68, "dipole_e_Å": -1.19}, {"state": "the products on the surface", "energy_eV": 0.2, "lengths_Å": {"Mo224–O163": 2.29, "Mo224–C225": 4.42}, "height_of_its_Mo_above_the_undisturbed_layer's_highest_heavy_atom_Å": 1.0, "bonded_neighbours_Å": {"O163": "C162 1.25, Mo224 2.29", "C225": "O226 1.13, Ti133 2.18"}, "bader_charges_e": {"O163": -1.27, "Mo224": 1.5, "C225": 1.01}, "work_function_eV": 4.0, "dipole_e_Å": -1.5}], "notes_on_the_results": {"doubts": ["The surface without what leaves has no sound energy, so the rate takes that leaving to be free.", "Bonds that the equation doesn't show have changed in the products on the surface (Ti121–O163 parted), and its energy includes that."]}}], "not_searched": ["The clean face's reaction Mo(CO)₆ → MoC₆O₆*, with new covalent bonds wasn't searched here."], "rates": {"celsius": [150, 250, 350], "gas_pressure_Pa": 10, "log10_collisions_with_a_site_per_second": [4.2, 4.2, 4.1], "the_whole_molecule": {"vibrations": "estimated", "entropy_of_adsorption_J_per_mol_K_at_250_C_and_1_bar": -189, "desorption": {"log10_prefactor_per_second_at_250_C": 17.8, "arrhenius_activation_energy_eV_at_250_C": {"r²SCAN+rVV10": 0.94, "rev-vdW-DF2": 0.63, "optB88-vdW": 1.0}, "log10_rate_constant_per_second": {"r²SCAN+rVV10": [6.6, 8.7, 10.2], "rev-vdW-DF2": [10.3, 11.8, 12.7], "optB88-vdW": [5.9, 8.2, 9.8], "spread": [4.4, 3.6, 2.9]}}, "log10_share_of_sites_taken_if_it_did_not_react": {"r²SCAN+rVV10": [-2.4, -4.6, -6.1], "rev-vdW-DF2": [-6.1, -7.6, -8.6], "optB88-vdW": [-1.7, -4.1, -5.6], "spread": [4.4, 3.5, 3.0]}}, "reactions": [{"equation": "Mo(CO)₆ → Mo(CO)₅* + CO*", "note": "No barrier was found on the path to its product.", "vibrations": "estimated", "log10_rate_per_site_per_second_if_it_were_the_only_reaction": {"r²SCAN+rVV10": [-8.8, -9.8, -10.4], "rev-vdW-DF2": [-12.8, -13.0, -13.2], "optB88-vdW": [-8.1, -9.2, -9.9], "spread": [4.7, 3.8, 3.3]}}, {"equation": "[C₂H₃O₂]* + Mo(CO)₆ → [C₂H₃O₂]Mo(CO)₅* + CO, where the inhibitor's group is in square brackets", "note": "Its final products' energy isn't known, so its rate is an upper limit.", "vibrations": "estimated", "over_its_transition_state_from_the_bound_molecule": {"log10_prefactor_per_second_at_250_C": 12.5, "arrhenius_activation_energy_eV_at_250_C": {"r²SCAN+rVV10": 1.47, "rev-vdW-DF2": 1.42, "optB88-vdW": 1.43}, "log10_rate_constant_per_second": {"r²SCAN+rVV10": [-5.0, -1.7, 0.6], "rev-vdW-DF2": [-4.4, -1.2, 1.0], "optB88-vdW": [-4.5, -1.3, 0.9], "spread": [0.6, 0.5, 0.4]}}, "log10_reverse_rate_constant_per_second": {"r²SCAN+rVV10": [9.6, 10.2, 10.5], "rev-vdW-DF2": [8.9, 9.6, 10.1], "optB88-vdW": [9.2, 9.8, 10.3], "spread": [0.7, 0.6, 0.4]}, "log10_chance_that_a_colliding_molecule_reacts_before_it_leaves": {"r²SCAN+rVV10": [-11.6, -10.4, -9.6], "rev-vdW-DF2": [-14.8, -13.0, -11.8], "optB88-vdW": [-10.4, -9.5, -8.8], "spread": [4.4, 3.5, 3.0]}, "log10_rate_per_site_per_second_if_it_were_the_only_reaction": {"r²SCAN+rVV10": [-7.4, -6.3, -5.5], "rev-vdW-DF2": [-10.6, -8.9, -7.7], "optB88-vdW": [-6.2, -5.3, -4.7], "spread": [4.4, 3.6, 3.0]}}]}}, "run_times": ["annealing of the layer with the learned potential PET-MAD and D3(BJ), 2 runs (223 to 230 atoms): 407 to 576 s each on 16 vCPUs (Intel Xeon).", "search for the precursor's poses on the layer with the learned potential PET-MAD and D3(BJ), 2 runs (236 to 243 atoms): 944 to 986 s each on 16 vCPUs (Intel Xeon).", "search for the precursor's reaction in the layer with the learned potential PET-MAD and D3(BJ), 5 runs (236 to 243 atoms): 2,756 to 4,459 s each on 16 vCPUs (AMD EPYC, Intel Xeon).", "r²SCAN+rVV10 relaxation of a molecule in the DFT code, with the learned potential PET-MAD choosing the steps, 2 runs (2 to 13 atoms): 14 to 85 s each on 8 vCPUs (AMD EPYC).", "r²SCAN+rVV10 single point of a molecule in the DFT code, with a search for lower electronic states, 2 runs (2 to 13 atoms): 18 to 46 s each on 8 vCPUs (AMD EPYC).", "r²SCAN+rVV10 relaxation, with the learned potential PET-MAD choosing the steps, 12 runs (236 to 243 atoms): 180 to 936 s each on 32 vCPUs (AMD EPYC, Intel Xeon).", "anneals by molecular dynamics, and relaxations with a learned potential, and not DFT, 6 runs (236 to 243 atoms): 65 to 176 s each on one shared H100.", "r²SCAN+rVV10 single point, with a search for lower electronic states, 14 runs (223 to 243 atoms): 593 to 1,750 s each on 32 vCPUs (AMD EPYC, Intel Xeon).", "r²SCAN+rVV10 relaxation, with the learned potential PET-MAD choosing the steps, 3 runs (223 to 230 atoms): 105 to 474 s each on 16 vCPUs (AMD EPYC, Intel Xeon).", "r²SCAN+rVV10 search for a saddle in the DFT code, with the learned potential PET-MAD choosing the steps, 4 runs (236 to 243 atoms): 385 to 801 s each on 32 vCPUs (AMD EPYC).", "rev-vdW-DF2 single point, with a search for lower electronic states, 14 runs (223 to 243 atoms): 223 to 748 s each on 32 vCPUs (AMD EPYC, Intel Xeon).", "optB88-vdW single point, with a search for lower electronic states, 14 runs (223 to 243 atoms): 332 to 1,012 s each on 32 vCPUs (AMD EPYC, Intel Xeon).", "rev-vdW-DF2 single point of a molecule in the DFT code, with a search for lower electronic states, 2 runs (2 to 13 atoms): 12 to 25 s each on 8 vCPUs (AMD EPYC).", "optB88-vdW single point of a molecule in the DFT code, with a search for lower electronic states, 2 runs (2 to 13 atoms): 10 to 25 s each on 8 vCPUs (AMD EPYC).", "r²SCAN+rVV10 held relaxation, with the learned potential PET-MAD choosing the steps (236 atoms): 657 s on 32 vCPUs (AMD EPYC)."]}